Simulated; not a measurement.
{"formula": "MnVO3", "space_group": "Cmcm", "property": "orbital make-up of the electronic states", "method": {"name": "r²SCAN+U (U = 1.7 eV on Mn and 1 eV on V), with Löwdin's projections of the states", "program": "our DFT code", "known_error": "In our tests on eleven compounds of Cr to Ni, VASP's U, which acts on other orbitals than our DFT code's, gave the d states 1 to 9 points more of the valence edge, in one made the lowest empty state another band's, and moved the d states' centre up by up to 0.4 eV and the anion's p down by up to 0.6 in the five where those were compared, while another choice of orbitals often changes a share by 10 to 60% of itself."}, "notes": ["Our DFT code projects the states on free atoms' orbitals, made orthogonal by Löwdin's method, and our own script averages over energy, so counts and shares are approximate.", "A shell's centre is the mean energy of the middle 80% of its filled states, over all its element's atoms, and its marks are the means around their 10% and 90% points. Its count includes its share of the bonds, so a formally empty shell has one too.", "What a shell has below the lowest energy that is counted, as in the 2s bands of N, O and F, is left out, so its count can be short.", "Energies are from the valence-band top, and states are counted down to −12 eV. A shell may have gaps between its marks, so its centre is a mean and needn't be a level. Weight in a distant band can pull a mark far out, and the centre too.", "The U lowers the filled states of the shell that it acts on and raises the empty ones, so these figures depend on its size.", "The shares of the highest filled and the lowest empty state are means over any states that are degenerate with them. Those within 0.3 eV can differ, since a flatter band nearby can outweigh that state.", "The rest of the states lies in shells that aren't named, such as most elements' outer s, or in no orbital, as between the atoms. Most metals' empty p shells aren't projected on, so their neighbours' counts and shares take in part of that weight.", "The remaining notes are on the crystal's structure and ground state.", "In our tests on oxides, the gap in r²SCAN with a U missed measured ones by 0.5 eV on average, and was about as often too wide as too narrow.", "r²SCAN+U can choose the wrong magnetic order, or give one to a crystal that really has none."], "caution": "The crystal's structure or ground state is in some doubt; see the notes after the results.", "values": {"filled_shells": {"Mn 3d": {"electrons_per_atom": 5.1, "centre_eV": -2.83, "lower_mark_eV": -5.5, "upper_mark_eV": -1.1}, "V 3d": {"electrons_per_atom": 3.0, "centre_eV": -3.4, "lower_mark_eV": -5.9, "upper_mark_eV": -0.1}, "O 2p": {"electrons_per_atom": 5.0, "centre_eV": -4.17, "lower_mark_eV": -5.9, "upper_mark_eV": -2.1}}, "shares_within_0.3_eV_of_the_valence_band_top_percent": {"V 3d": 68, "O 2p": 22, "Mn 3d": 8, "the rest": 2}, "shares_within_0.3_eV_of_the_conduction_band_bottom_percent": {"V 3d": 68, "O 2p": 21, "Mn 3d": 1, "the rest": 11}, "shares_of_the_highest_filled_state_percent": {"O 2p": 57, "Mn 3d": 42, "the rest": 1}, "shares_of_the_lowest_empty_state_percent": {"V 3d": 71, "O 2p": 16, "Mn 3d": 1, "the rest": 12}, "other_spins_edge_below_the_valence_band_top_eV": 2.35, "other_spins_edge_above_the_conduction_band_bottom_eV": 0.64, "top_and_bottom_have_opposite_spins": false}, "structure": {"cell": {"a": 5.363, "b": 10.479, "c": 5.275}, "sites": [["Mn", "4c", 0, 0.0848, 0.25], ["V", "4c", 0, 0.4325, 0.25], ["O", "4c", 0, 0.2741, 0.25], ["O", "8e", 0.2676, 0, 0]], "relaxed_in": "r²SCAN+U (U = 1.7 eV on Mn and 1 eV on V)", "starting_structure": "a calculated one from the Alexandria database"}, "ground_state": {"method": "r²SCAN+U", "program": "our DFT code", "energy_above_hull_meV_per_atom": 8, "magnetic_order": "ferromagnetic"}, "notes_on_the_results": {"notes": ["The remaining notes are on the crystal's structure and ground state.", "The crystal's relaxation began in space group P-1 with 10 atoms in the primitive cell, and ended within 0.03 Å of the higher symmetry of space group Cmcm.", "The electrons with a U may settle in several states, and this is the lowest that a search found in this cell."]}, "run_times": {"this_property": ["Our DFT code, r²SCAN+U single point with density of states (10 atoms, 150 k-points, 1,452-point k-mesh for the density of states, spin-polarised): 66 s on 16 vCPUs (Intel Xeon)."]}}